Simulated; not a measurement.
{"series": "Core levels of the products of the adsorption of AcOH on bare Al₂O₃", "what_changes": "its form and face", "about": "These values are gathered from the members' own records, and the series may have further members that aren't given here. A pair of members is compared in the methods that have both. The methods disagree on it if two put it in opposite orders, each by more than any stated margin, and it's otherwise too close to tell if one is within that margin. Signs are counted likewise. A percentage is null where the mean size is within the margin. Agreement between methods doesn't show that they're right.", "quantities": [{"quantity": "O 1s binding energy from the clean face's vacuum level, in eV", "methods_and_checks": ["Plane-wave PAW DFT in VASP 6.6.1, as the difference of total energies with and without a core hole, corrected on a surface for the hole's periodic images. Each functional takes the same structure, which r²SCAN+rVV10 in our DFT code relaxed, mostly from a learned potential's proposal. Each element's binding energies are tied to one measured line, so the functionals' agreement on their size shows little, and it's their changes between members that test them. The runs have a frozen core, and on our test molecules r²SCAN's 2p shifts of Al, Si, P and S were on average 6 to 7% larger than all-electron PySCF's, by up to 0.6 eV, and some metals' were off by as large a share or more. A small shift whose initial- and final-state parts nearly cancel can be off by a larger one. A member with unlike atoms of an element gives the sort that its note names. Unless the quantity names an element, that atom can be of another element from one member to the next, as the one that binds comes first. Outside metals each face has its own zero, its vacuum level, so a change of binding energy between faces includes that of their potentials, and spectra wouldn't show it as it stands. Members can differ in their site and coverage, and their own records have the known errors."], "members": [{"member": "bare α-Al₂O₃(0001)", "note": "1s of O in C2H3O2, bonded to C, and to Al of the surface", "r²SCAN": 537.59, "HSE06": 537.54, "PBEsol": 537.63}, {"member": "bare α-Al₂O₃(1-102)", "note": "1s of O in C2H3O2, bonded to C, and to Al of the surface", "r²SCAN": 537.76, "HSE06": 537.7, "PBEsol": 537.8}, {"member": "bare amorphous Al₂O₃", "note": "1s of O in C2H3O2, bonded to C, and to Al of the surface", "r²SCAN": 538.05, "HSE06": 538.03, "PBEsol": 538.07}], "agreement": {"margin": 0.1, "all methods": {"on_each_member's_sign": {"agree": 3, "disagree": 0}, "on_each_pair's_order": {"agree": 3, "disagree": 0}}, "HSE06 against r²SCAN": {"on_each_member's_sign": {"agree": 3, "disagree": 0}, "on_each_pair's_order": {"agree": 3, "disagree": 0}, "mean_difference": -0.0433, "mean_absolute_difference_as_percent_of_the_mean_size": 0.0, "mean_absolute_difference_in_changes_between_members_as_percent_of_their_mean_size": 8.7}, "PBEsol against r²SCAN": {"on_each_member's_sign": {"agree": 3, "disagree": 0}, "on_each_pair's_order": {"agree": 3, "disagree": 0}, "mean_difference": 0.0333, "mean_absolute_difference_as_percent_of_the_mean_size": 0.0, "mean_absolute_difference_in_changes_between_members_as_percent_of_their_mean_size": 4.3}}}, {"quantity": "shift from free AcOH's O bonded to C, in eV", "methods_and_checks": ["Plane-wave PAW DFT in VASP 6.6.1, as the difference of total energies with and without a core hole, corrected on a surface for the hole's periodic images. Each functional takes the same structure, which r²SCAN+rVV10 in our DFT code relaxed, mostly from a learned potential's proposal. Each element's binding energies are tied to one measured line, so the functionals' agreement on their size shows little, and it's their changes between members that test them. The runs have a frozen core, and on our test molecules r²SCAN's 2p shifts of Al, Si, P and S were on average 6 to 7% larger than all-electron PySCF's, by up to 0.6 eV, and some metals' were off by as large a share or more. A small shift whose initial- and final-state parts nearly cancel can be off by a larger one. A member with unlike atoms of an element gives the sort that its note names. Unless the quantity names an element, that atom can be of another element from one member to the next, as the one that binds comes first. Outside metals each face has its own zero, its vacuum level, so a change of binding energy between faces includes that of their potentials, and spectra wouldn't show it as it stands. Members can differ in their site and coverage, and their own records have the known errors."], "members": [{"member": "bare α-Al₂O₃(0001)", "note": "1s of O in C2H3O2, bonded to C, and to Al of the surface; counted from free AcOH's O bonded to C", "r²SCAN": -0.6, "HSE06": -0.65, "PBEsol": -0.63}, {"member": "bare α-Al₂O₃(1-102)", "note": "1s of O in C2H3O2, bonded to C, and to Al of the surface; counted from free AcOH's O bonded to C", "r²SCAN": -0.43, "HSE06": -0.49, "PBEsol": -0.46}, {"member": "bare amorphous Al₂O₃", "note": "1s of O in C2H3O2, bonded to C, and to Al of the surface; counted from free AcOH's O bonded to C", "r²SCAN": -0.13, "HSE06": -0.16, "PBEsol": -0.19}], "agreement": {"margin": 0.1, "all methods": {"on_each_member's_sign": {"agree": 3, "disagree": 0}, "on_each_pair's_order": {"agree": 3, "disagree": 0}}, "HSE06 against r²SCAN": {"on_each_member's_sign": {"agree": 3, "disagree": 0}, "on_each_pair's_order": {"agree": 3, "disagree": 0}, "mean_difference": -0.0467, "mean_absolute_difference_as_percent_of_the_mean_size": 12.1, "mean_absolute_difference_in_changes_between_members_as_percent_of_their_mean_size": 6.4}, "PBEsol against r²SCAN": {"on_each_member's_sign": {"agree": 3, "disagree": 0}, "on_each_pair's_order": {"agree": 3, "disagree": 0}, "mean_difference": -0.04, "mean_absolute_difference_as_percent_of_the_mean_size": 10.3, "mean_absolute_difference_in_changes_between_members_as_percent_of_their_mean_size": 6.4}}}, {"quantity": "C 1s binding energy from the clean face's vacuum level, in eV", "methods_and_checks": ["Plane-wave PAW DFT in VASP 6.6.1, as the difference of total energies with and without a core hole, corrected on a surface for the hole's periodic images. Each functional takes the same structure, which r²SCAN+rVV10 in our DFT code relaxed, mostly from a learned potential's proposal. Each element's binding energies are tied to one measured line, so the functionals' agreement on their size shows little, and it's their changes between members that test them. The runs have a frozen core, and on our test molecules r²SCAN's 2p shifts of Al, Si, P and S were on average 6 to 7% larger than all-electron PySCF's, by up to 0.6 eV, and some metals' were off by as large a share or more. A small shift whose initial- and final-state parts nearly cancel can be off by a larger one. A member with unlike atoms of an element gives the sort that its note names. Unless the quantity names an element, that atom can be of another element from one member to the next, as the one that binds comes first. Outside metals each face has its own zero, its vacuum level, so a change of binding energy between faces includes that of their potentials, and spectra wouldn't show it as it stands. Members can differ in their site and coverage, and their own records have the known errors."], "members": [{"member": "bare α-Al₂O₃(0001)", "note": "1s of C in C2H3O2, bonded to 2 O and C; its own record has a doubt. Its energy was slow to settle, probably as electrons drifted into a level that the hole pulls down, so every functional's value may include some or all of that transfer. Its values, but for PBEsol's, are from a second start, which stops sooner, with less transfer of electrons, and where a transfer is real the first may be the better.", "HSE06": 294.28, "PBEsol": 293.86}, {"member": "bare α-Al₂O₃(1-102)", "note": "1s of C in C2H3O2, bonded to 2 O and C; its own record has a doubt. Its energy was slow to settle, probably as electrons drifted into a level that the hole pulls down, so every functional's value may include some or all of that transfer. Its values, but for PBEsol's, are from a second start, which stops sooner, with less transfer of electrons, and where a transfer is real the first may be the better.", "HSE06": 294.83, "PBEsol": 294.36}, {"member": "bare amorphous Al₂O₃", "note": "1s of C in C2H3O2, bonded to 2 O and C; its own record has a doubt. Its energy was slow to settle, probably as electrons drifted into a level that the hole pulls down, so every functional's value may include some or all of that transfer. Its values, but for PBEsol's, are from a second start, which stops sooner, with less transfer of electrons, and where a transfer is real the first may be the better.", "HSE06": 294.82, "PBEsol": 294.39}]}, {"quantity": "shift from free AcOH's C bonded to 2 O and C, in eV", "methods_and_checks": ["Plane-wave PAW DFT in VASP 6.6.1, as the difference of total energies with and without a core hole, corrected on a surface for the hole's periodic images. Each functional takes the same structure, which r²SCAN+rVV10 in our DFT code relaxed, mostly from a learned potential's proposal. Each element's binding energies are tied to one measured line, so the functionals' agreement on their size shows little, and it's their changes between members that test them. The runs have a frozen core, and on our test molecules r²SCAN's 2p shifts of Al, Si, P and S were on average 6 to 7% larger than all-electron PySCF's, by up to 0.6 eV, and some metals' were off by as large a share or more. A small shift whose initial- and final-state parts nearly cancel can be off by a larger one. A member with unlike atoms of an element gives the sort that its note names. Unless the quantity names an element, that atom can be of another element from one member to the next, as the one that binds comes first. Outside metals each face has its own zero, its vacuum level, so a change of binding energy between faces includes that of their potentials, and spectra wouldn't show it as it stands. Members can differ in their site and coverage, and their own records have the known errors."], "members": [{"member": "bare α-Al₂O₃(0001)", "note": "1s of C in C2H3O2, bonded to 2 O and C; counted from free AcOH's C bonded to 2 O and C; its own record has a doubt. Its energy was slow to settle, probably as electrons drifted into a level that the hole pulls down, so every functional's value may include some or all of that transfer. Its values, but for PBEsol's, are from a second start, which stops sooner, with less transfer of electrons, and where a transfer is real the first may be the better.", "HSE06": -1.19, "PBEsol": -1.31}, {"member": "bare α-Al₂O₃(1-102)", "note": "1s of C in C2H3O2, bonded to 2 O and C; counted from free AcOH's C bonded to 2 O and C; its own record has a doubt. Its energy was slow to settle, probably as electrons drifted into a level that the hole pulls down, so every functional's value may include some or all of that transfer. Its values, but for PBEsol's, are from a second start, which stops sooner, with less transfer of electrons, and where a transfer is real the first may be the better.", "HSE06": -0.64, "PBEsol": -0.81}, {"member": "bare amorphous Al₂O₃", "note": "1s of C in C2H3O2, bonded to 2 O and C; counted from free AcOH's C bonded to 2 O and C; its own record has a doubt. Its energy was slow to settle, probably as electrons drifted into a level that the hole pulls down, so every functional's value may include some or all of that transfer. Its values, but for PBEsol's, are from a second start, which stops sooner, with less transfer of electrons, and where a transfer is real the first may be the better.", "HSE06": -0.65, "PBEsol": -0.77}]}, {"quantity": "shift from free AcOH's C bonded to 3 H and C, in eV", "methods_and_checks": ["Plane-wave PAW DFT in VASP 6.6.1, as the difference of total energies with and without a core hole, corrected on a surface for the hole's periodic images. Each functional takes the same structure, which r²SCAN+rVV10 in our DFT code relaxed, mostly from a learned potential's proposal. Each element's binding energies are tied to one measured line, so the functionals' agreement on their size shows little, and it's their changes between members that test them. The runs have a frozen core, and on our test molecules r²SCAN's 2p shifts of Al, Si, P and S were on average 6 to 7% larger than all-electron PySCF's, by up to 0.6 eV, and some metals' were off by as large a share or more. A small shift whose initial- and final-state parts nearly cancel can be off by a larger one. A member with unlike atoms of an element gives the sort that its note names. Unless the quantity names an element, that atom can be of another element from one member to the next, as the one that binds comes first. Outside metals each face has its own zero, its vacuum level, so a change of binding energy between faces includes that of their potentials, and spectra wouldn't show it as it stands. Members can differ in their site and coverage, and their own records have the known errors."], "members": [{"member": "bare α-Al₂O₃(0001)", "note": "1s of C in C2H3O2, bonded to 3 H and C; counted from free AcOH's C bonded to 3 H and C", "r²SCAN": -0.91, "HSE06": -0.91, "PBEsol": -0.92}, {"member": "bare α-Al₂O₃(1-102)", "note": "1s of C in C2H3O2, bonded to 3 H and C; counted from free AcOH's C bonded to 3 H and C", "r²SCAN": -0.72, "HSE06": -0.73, "PBEsol": -0.76}, {"member": "bare amorphous Al₂O₃", "note": "1s of C in C2H3O2, bonded to 3 H and C; counted from free AcOH's C bonded to 3 H and C", "r²SCAN": -0.53, "HSE06": -0.52, "PBEsol": -0.57}], "agreement": {"margin": 0.1, "all methods": {"on_each_member's_sign": {"agree": 3, "disagree": 0}, "on_each_pair's_order": {"agree": 3, "disagree": 0}}, "HSE06 against r²SCAN": {"on_each_member's_sign": {"agree": 3, "disagree": 0}, "on_each_pair's_order": {"agree": 3, "disagree": 0}, "mean_difference": 0.0, "mean_absolute_difference_as_percent_of_the_mean_size": 0.9, "mean_absolute_difference_in_changes_between_members_as_percent_of_their_mean_size": 5.3}, "PBEsol against r²SCAN": {"on_each_member's_sign": {"agree": 3, "disagree": 0}, "on_each_pair's_order": {"agree": 3, "disagree": 0}, "mean_difference": -0.03, "mean_absolute_difference_as_percent_of_the_mean_size": 4.2, "mean_absolute_difference_in_changes_between_members_as_percent_of_their_mean_size": 7.9}}}, {"quantity": "shift from the substrate's own line, of a surface atom that the species has changed, in eV", "methods_and_checks": ["Plane-wave PAW DFT in VASP 6.6.1, as the difference of total energies with and without a core hole, corrected on a surface for the hole's periodic images. Each functional takes the same structure, which r²SCAN+rVV10 in our DFT code relaxed, mostly from a learned potential's proposal. Each element's binding energies are tied to one measured line, so the functionals' agreement on their size shows little, and it's their changes between members that test them. The runs have a frozen core, and on our test molecules r²SCAN's 2p shifts of Al, Si, P and S were on average 6 to 7% larger than all-electron PySCF's, by up to 0.6 eV, and some metals' were off by as large a share or more. A small shift whose initial- and final-state parts nearly cancel can be off by a larger one. A member with unlike atoms of an element gives the sort that its note names. Unless the quantity names an element, that atom can be of another element from one member to the next, as the one that binds comes first. Outside metals each face has its own zero, its vacuum level, so a change of binding energy between faces includes that of their potentials, and spectra wouldn't show it as it stands. Members can differ in their site and coverage, and their own records have the known errors."], "members": [{"member": "bare α-Al₂O₃(0001)", "note": "2p3/2 of surface Al bonded to 3 O, and to O of the species", "r²SCAN": 0.1, "HSE06": 0.16, "PBEsol": 0.2}, {"member": "bare α-Al₂O₃(1-102)", "note": "2p3/2 of surface Al bonded to 5 O, and to O of the species", "r²SCAN": 0.15, "HSE06": 0.19, "PBEsol": 0.16}, {"member": "bare amorphous Al₂O₃", "note": "2p3/2 of surface Al bonded to 3 O, and to O of the species", "r²SCAN": -0.2, "HSE06": -0.17, "PBEsol": -0.13}], "agreement": {"margin": 0.1, "all methods": {"on_each_member's_sign": {"agree": 2, "disagree": 0, "too_close_to_tell": 1}, "on_each_pair's_order": {"agree": 2, "disagree": 0, "too_close_to_tell": 1}}, "HSE06 against r²SCAN": {"on_each_member's_sign": {"agree": 2, "disagree": 0, "too_close_to_tell": 1}, "on_each_pair's_order": {"agree": 2, "disagree": 0, "too_close_to_tell": 1}, "mean_difference": 0.0433, "mean_absolute_difference_as_percent_of_the_mean_size": 28.9, "mean_absolute_difference_in_changes_between_members_as_percent_of_their_mean_size": 8.6}, "PBEsol against r²SCAN": {"on_each_member's_sign": {"agree": 2, "disagree": 0, "too_close_to_tell": 1}, "on_each_pair's_order": {"agree": 2, "disagree": 0, "too_close_to_tell": 1}, "mean_difference": 0.06, "mean_absolute_difference_as_percent_of_the_mean_size": 40.0, "mean_absolute_difference_in_changes_between_members_as_percent_of_their_mean_size": 25.7}}}]}